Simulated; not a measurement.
{"formula": "Ba2Zn4AlSi3", "space_group": "P-4m2", "property": "plasma frequency and Fermi velocity", "method": {"name": "r²SCAN", "program": "The DFT code and BoltzTraP2 26.3.1", "known_error": "In our tests on 28 metals, its plasma frequencies missed the measured ones by 13% in the median and were mostly too high, most of all in the magnets Fe and FeSn, at 1.7 and 2.6 times the measured."}, "notes": ["BoltzTraP2 interpolated the bands from 1560 irreducible k-points. The sums over the Fermi surface are at 300 K, without spin–orbit coupling. The plasma frequency is Drude's, unscreened. All electrons are taken to have one mean free path λ, which isn't calculated. Correlations that make electrons heavier are left out."], "structure": {"cell": {"a": 4.395, "c": 10.774}, "sites": [["Ba", "2g", 0, 0.5, 0.2417], ["Zn", "1a", 0, 0, 0], ["Zn", "1b", 0.5, 0.5, 0], ["Zn", "2g", 0, 0.5, 0.6348], ["Al", "1c", 0.5, 0.5, 0.5], ["Si", "1d", 0, 0, 0.5], ["Si", "2g", 0, 0.5, 0.8731]], "relaxed_in": "r²SCAN", "starting_structure": "a calculated one from the Alexandria database"}, "values": {"plasma_frequency_eV": 3.7, "rms_fermi_velocity_1e5_m_per_s": 6.86, "resistivity_times_mean_free_path_1e-16_ohm_m2": 28.6, "lowest_plasma_frequency_eV": 1.3, "highest_plasma_frequency_eV": 4.44, "resistivity_times_mean_free_path_along_best_axis_1e-16_ohm_m2": 20.6, "resistivity_times_mean_free_path_along_worst_axis_1e-16_ohm_m2": 126}, "ground_state": {"method": "r²SCAN", "program": "dft", "energy_above_hull_meV_per_atom": 43, "magnetic_order": "none"}, "notes_on_the_results": {"notes": ["The plasma frequency is 4.44 eV in the ab plane and 1.30 along c, with a root mean square of 3.70. On their own k-mesh, these sums have 0.23 states per eV and atom at the Fermi level.", "The resistivity times λ is 20.6 × 10⁻¹⁶ Ω m² in the ab plane and 126 along c, with a harmonic mean of 28.6."]}, "run_times": {"this_property": ["r²SCAN single point with band energies (10 atoms, 256 k-points, bands at 50 k-points): 19 s on 4 vCPUs (AMD EPYC).", "r²SCAN single point with band energies, 8 runs (10 atoms, 256 k-points): from 11 s (bands at 252 k-points) to 48 s (bands at 1,560 k-points) on 16 vCPUs (AMD EPYC), summing to 2.8 min.", "BoltzTraP2, band interpolation and Boltzmann transport, 5 runs (10 atoms): from 3 s (4 bands, 50 irreducible k-points) to 20 s (5 bands, 1,560 irreducible k-points) on 4 vCPUs (AMD EPYC), summing to 39 s.", "Together these used 49 vCPU-minutes."]}}